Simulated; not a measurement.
{"formula": "Sr2CaZn2Ge2", "space_group": "R-3m", "property": "relaxed structure and formation energy", "method": {"name": "r²SCAN+rVV10", "program": "dft", "known_error": "On layered crystals in our tests, it missed measured formation enthalpies by 0.08 eV per atom and volumes by 1.9% on average. Its competing phases and elements may have used any of our builds. Put on one zero, their energies agreed within 0.13 meV per atom in nine of ten, but about one magnetic run in fifty ended in another state."}, "notes": ["A learned potential took the relaxation's first steps, and DFT finished it. No distortion of lower symmetry was looked for, except any that an order of spins or orbitals brings, so the crystal may be unstable against one.", "The hull is built from a list of measured and predicted phases of these elements, in the same method. Most of those were relaxed by a learned potential and then loosely by DFT, which in a few left the potential's cell as it was.", "The states at the Fermi level are averaged over about 0.1 eV.", "Our list of phases has no other structure of this formula, so none was compared."], "caution": "Some of these results are doubtful; see the notes after them.", "structure": {"cell": {"a": 4.28, "c": 36.688}, "sites": [["Sr", "6c", 0, 0, 0.116], ["Ca", "3a", 0, 0, 0], ["Zn", "6c", 0, 0, 0.3887], ["Ge", "6c", 0, 0, 0.2772]], "relaxed_in": "r²SCAN+rVV10", "before_relaxation": {"source": "a calculated one from the Alexandria database", "space_group": "R-3m", "cell": {"a": 4.327, "c": 36.942}, "sites": [["Sr", "6c", 0, 0, 0.1167], ["Ca", "3a", 0, 0, 0], ["Zn", "6c", 0, 0, 0.3889], ["Ge", "6c", 0, 0, 0.2767]]}}, "values": {"formation_energy_eV_per_atom": -0.531, "energy_above_hull_meV_per_atom": 88, "cohesive_energy_eV_per_atom": 3.04, "band_gap_eV": 0.0, "states_at_fermi_level_per_eV_per_atom": 0.32, "unenhanced_sommerfeld_coefficient_mJ_per_K2_per_mol_of_atoms": 0.76, "density_g_per_cm3": 4.21, "volume_Å3_per_atom": 27.71, "magnetic_order": "none", "dimensions_of_bonding": 2, "is_polar": false, "nearest_neighbours_Å": {"Zn–Ge": 2.47, "Ca–Zn": 3.2, "Sr–Ge": 3.3}, "neighbours": {"Sr": "3 Ge at 3.30 Å, 3 Zn at 3.32 Å, 1 Ca at 4.25 Å and 6 Sr at 4.28 Å", "Ca": "6 Zn at 3.20 Å and 6 Ge at 3.22 Å", "Zn": "3 Ge at 2.47 Å, 3 Ca at 3.20 Å and 3 Sr at 3.32 Å", "Ge": "3 Zn at 2.47 Å, 3 Ca at 3.22 Å and 3 Sr at 3.30 Å"}, "lowest_mixture_of_other_formulas": [{"formula": "SrZnGe", "space_group": "P6_3/mmc", "share_of_atoms": 0.5, "formation_energy_eV_per_atom": -0.635, "structure_is_by_analogy": true}, {"formula": "SrCaGe", "space_group": "Pnma", "share_of_atoms": 0.357, "formation_energy_eV_per_atom": -0.741, "structure_is_from": "the Materials Project"}, {"formula": "CaZn5", "space_group": "P6/mmm", "share_of_atoms": 0.143, "formation_energy_eV_per_atom": -0.26, "structure_is_from": "the Materials Project"}], "energy_above_that_mixture_meV_per_atom": 88}, "notes_on_the_results": {"notes": ["The strongest bonds, judged by their lengths, form layers, and the shortest contact between those is Sr–Sr at 4.47 Å.", "The formation energy is relative to fcc Sr (ferromagnetic in r²SCAN+rVV10, unlike the real metal; the moments lower that metal by about 8 meV per Sr atom), fcc Ca, hcp Zn and diamond Ge.", "No moments survive from a start with parallel spins.", "The Sr–Sr contact of 4.47 Å isn't counted as a bond, but is at most 5% longer than the bonds in Sr metal, so the crystal's bonding may well be three-dimensional after all."]}, "run_times": {"relaxation_and_ground_state": ["The learned potential PET-MAD, first guess at the structure, which DFT may not use (7 atoms): 13 s on 4 vCPUs (AMD EPYC).", "r²SCAN+rVV10 single point, 3 runs (7 atoms): from 9 s (169 k-points, light settings) to 19 s (64 k-points, spin-polarised) on 4 vCPUs (AMD EPYC), summing to 41 s.", "r²SCAN+rVV10 relaxation, 2 runs (7 atoms): 10 s (196 k-points, 6 steps) and 11 s (578 k-points, 4 steps) on 16 vCPUs (AMD EPYC).", "r²SCAN+rVV10 single point with band energies (7 atoms, 338 k-points, bands at 144 k-points): 10 s on 16 vCPUs (AMD EPYC).", "Together these used 12 vCPU-minutes."]}}